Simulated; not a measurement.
{"formula": "Ti4V2Ga3C3", "space_group": "C2/c", "property": "plasma frequency and Fermi velocity", "method": {"name": "r²SCAN", "program": "The DFT code and BoltzTraP2 26.3.1", "known_error": "In our tests on 28 metals, its plasma frequencies missed the measured ones by 13% in the median and were mostly too high, most of all in the magnets Fe and FeSn, at 1.7 and 2.6 times the measured."}, "notes": ["BoltzTraP2 interpolated the bands from 11201 irreducible k-points. The sums over the Fermi surface are at 300 K, without spin–orbit coupling. The plasma frequency is Drude's, unscreened. All electrons are taken to have one mean free path λ, which isn't calculated. Correlations that make electrons heavier are left out."], "values": {"plasma_frequency_eV": 2.31, "rms_fermi_velocity_1e5_m_per_s": 2.4, "resistivity_times_mean_free_path_1e-16_ohm_m2": 25.4, "lowest_plasma_frequency_eV": 1.91, "highest_plasma_frequency_eV": 2.53, "resistivity_times_mean_free_path_along_best_axis_1e-16_ohm_m2": 23.3, "resistivity_times_mean_free_path_along_worst_axis_1e-16_ohm_m2": 29.8}, "structure": {"cell": {"a": 9.05, "b": 5.228, "c": 13.423, "beta": 103.02}, "sites": [["Ti", "8f", 0.1135, 0.0799, 0.0897], ["Ti", "8f", 0.2183, 0.0851, 0.4102], ["V", "8f", 0.0584, 0.4152, 0.9203], ["Ga", "4e", 0, 0.8915, 0.25], ["Ga", "8f", 0.154, 0.4291, 0.2491], ["C", "4c", 0.25, 0.25, 0], ["C", "8f", 0.0818, 0.2543, 0.5]], "relaxed_in": "r²SCAN", "starting_structure": "a calculated one from the Open Quantum Materials Database"}, "ground_state": {"method": "r²SCAN", "program": "dft", "energy_above_hull_meV_per_atom": 0, "magnetic_order": "none"}, "notes_on_the_results": {"notes": ["The plasma frequency is 2.53 eV along b, 2.45 at 8° from a and 1.91 at 8° from the normal to the ab plane, with a root mean square of 2.31. On their own k-mesh, these sums have 0.46 states per eV and atom at the Fermi level.", "The resistivity times λ is 23.3 × 10⁻¹⁶ Ω m² along b, 24.0 at 15° from a and 29.8 at 15° from the normal to the ab plane, with a harmonic mean of 25.4."]}, "run_times": {"this_property": ["r²SCAN single point with band energies, 26 runs (24 atoms, 160 k-points): from 24 s (bands at 70 k-points) to 4.5 min (bands at 933 k-points) on 16 vCPUs, summing to 55 min.", "BoltzTraP2, band interpolation and Boltzmann transport, 4 runs (24 atoms): from 3 s (9 bands, 70 irreducible k-points) to 11 s (10 bands, 1,469 irreducible k-points) on 4 vCPUs (AMD EPYC), summing to 22 s.", "BoltzTraP2, band interpolation and Boltzmann transport, 2 runs (24 atoms, 10 bands): 88 s (3,984 irreducible k-points) and 6.0 min (11,201 irreducible k-points) on 32 vCPUs (AMD EPYC).", "Together these used 19 vCPU-hours."]}}